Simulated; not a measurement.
{"step": "SiHI2* → SiHI* + I*", "face": "CoSi₂(110)", "about": "Part of a network of reactions for the thermal atomic layer deposition of CoSi2 on itself. The slab was cut from the crystal at rev-vdW-DF2's lattice (a = 5.349 Å), and is 7.6 Å thick, with its lowest 60% of atoms held and Co and Si outermost. In rev-vdW-DF2 its surface energy is 16% above that of the lowest face that was tried, (111), at chemical potentials midway between those of the film's equilibria with its two neighbouring solids. In rev-vdW-DF2's tests of this slab with Cl, CO and an adatom, a finer k-mesh than the energies' moved an energy of adsorption by up to 0.03 eV (1.8%), a wider cell (where the site was the same) by 0.02 eV (1.3%), and more held layers by 0.03 eV (1.8%), where the percentages are of those energies' mean size.", "method": "Plane-wave PAW DFT in our DFT code. rev-vdW-DF2 made the structures and vibrations, from starts that learned potentials proposed, and r²SCAN+rVV10, optB88-vdW and RPBE are single points on those structures. optB88-vdW is close kin to rev-vdW-DF2, so their agreement shows little, and RPBE has no dispersion, so it binds large fragments too weakly. A star marks what is adsorbed. Each fragment is alone in its cell on a clean face, where a film that grows is crowded and rough. Energies are electronic, with no zero-point energy unless they say so. The slab is Co30Si60, with its lowest 54 atoms held, in a cell of 1.21 nm² by 25 Å, with a dipole correction. Its k-mesh is 2×2 shifted for structures and 3×3 shifted for energies, which are extrapolated from a Gaussian smearing of 0.2 eV. Each energy had a search for lower electronic states. rev-vdW-DF2's also tested for a magnet, and the other methods have spin only where it found one. Wavenumbers are with the slab held still, so by the reduced mass the stretch of a bond to one of its atoms is too low, by up to about half where that atom is much the lighter. Reactants and products are each at their lowest found, and apart, from runs that aren't among those timed here. Atoms count as bonded within 1.22 times the sum of their covalent radii plus 0.1 Å, and hollows of different stacking aren't told apart.", "search": "The learned potential PET-MAD began 18 scans and 40 guesses with the bonds half made, and refined the lowest, which it also tried at 24 other places. Another learned potential climbed from 32 copies of the lowest tops. DFT tried 4 of the lowest paths, and a lower one may exist. Moves between sites and conformers are taken to be faster than the step. One calculator jumped between all these structures, which is the likely cause of any warning on its trajectory's energy.", "known_errors": ["Against 15 barriers of small molecules on Ru, Rh, Ir and NiAl, derived from measurements (three are those of functionals that match molecular beams, one of them RPBE), the mean absolute error was 0.41 eV (46% of the mean size) in rev-vdW-DF2, 0.50 (55%) in r²SCAN+rVV10, 0.35 (39%) in optB88-vdW and 0.16 (18%) in RPBE. On average rev-vdW-DF2 put the 7 from the gas 0.56 eV (77%) too low, the 5 splittings on the surface 0.29 eV (31%) too low and the 3 recombinations 0.28 eV (22%) too high. In rev-vdW-DF2, 29 differences between them of over 0.2 eV (0.87 on average) were 58% off, and 86% had the right sign. So rev-vdW-DF2 missed our pass mark (0.2 eV and 25%, with differences under 50% off and 85% right in sign). RPBE met it. Trends between faces are barely tested. No measured case had a halogen, a precursor or a large ligand, or was on Mo or a silicide.", "A random 162 steps were searched again on PET-MAD alone, about three times as hard and from another seed. In rev-vdW-DF2 its top was over 0.1 eV lower (about 14% of a typical barrier) in 24, and that much higher in 11. Only 10 of the lower ones were converged saddles that lead to the products, and those were at most 0.5 eV lower.", "As a test of the program alone, VASP made r²SCAN+rVV10 single points on the same structures for 1099 steps of smaller fragments without spin. Its barriers differed from our DFT code's by a mean 0.004 eV (0.6% of their mean size), and by at most 0.03."], "outcome": "The top is a saddle that was converged on DFT's forces, with a negative curvature along its mode. DFT relaxations from its two sides gave the structures before and after it. Those could stop at 0.05 eV/Å, so either may be a shelf and no true minimum.", "top_above_the_reactants_eV": {"rev-vdW-DF2": 0.05, "r²SCAN+rVV10": 0.03, "optB88-vdW": 0.08, "RPBE": 0.12, "range": "0.09 eV, of values near zero (0.05 eV without RPBE)"}, "reaction_energy_eV": {"rev-vdW-DF2": -0.24, "r²SCAN+rVV10": -0.37, "optB88-vdW": -0.16, "RPBE": -0.13, "range": "0.24 eV, 107% of their mean size (0.21 eV without RPBE)", "signs": "agree"}, "rates": {"about": "By transition-state theory, at kT/h over the highest in free energy of the top and the two sides, with no tunnelling, diffusion or count of equivalent paths. Where two fragments meet, a constant is per site, and is to be multiplied by both coverages. The adsorbate's atoms vibrate harmonically on a rigid slab, with imaginary modes and those under 50 cm⁻¹ raised to that, which understates the entropy of what is loosely bound.", "°C": [200, 300, 400], "forward": {"rev-vdW-DF2_zero_point_change_to_the_top_eV": -0.01, "rev-vdW-DF2_prefactor_over_the_top_at_300_°C_per_s": "2.2e+12", "log10_rate_constant_per_s": {"rev-vdW-DF2": [11.9, 12.0, 12.1], "r²SCAN+rVV10": [12.1, 12.2, 12.2], "optB88-vdW": [11.7, 11.8, 11.9], "RPBE": [11.2, 11.4, 11.6], "range": [0.9, 0.8, 0.6], "range_without_RPBE": [0.4, 0.4, 0.3]}}, "backward": {"rev-vdW-DF2_zero_point_change_to_the_top_eV": 0.0, "rev-vdW-DF2_prefactor_over_the_top_at_300_°C_per_s": "1.6e+12", "log10_rate_constant_per_s": {"rev-vdW-DF2": [9.2, 9.7, 10.1], "r²SCAN+rVV10": [7.9, 8.6, 9.2], "optB88-vdW": [9.7, 10.2, 10.5], "RPBE": [9.6, 10.0, 10.4], "range": [1.8, 1.6, 1.3], "range_without_RPBE": [1.8, 1.6, 1.3]}}}, "in_rev-vdW-DF2": {"apart": {"SiHI2*": "I to 1 Co; Si to 1 Co and 1 Si", "I*": "I to 1 Co and 1 Si", "SiHI*": "Si to 1 Co and 2 Si; I to 1 Co"}, "along_the_path": {"before": {"eV_against_the_top_on_the_structures_mesh": -0.03, "parting_Si2–I4_Å": 2.61, "bonded": "I to 1 Co; Si to 1 Co and 1 Si"}, "top": {"eV_against_the_top_on_the_structures_mesh": 0.0, "parting_Si2–I4_Å": 2.75, "bonded": "I to 1 Co; Si to 1 Co and 1 Si; I to 1 Si"}, "after": {"eV_against_the_top_on_the_structures_mesh": -0.03, "parting_Si2–I4_Å": 3.45, "bonded": "I to 1 Co; Si to 1 Co and 1 Si; I to 1 Co and 1 Si"}}, "at_the_top": {"bonds_to_the_slab_Å": {"I1–Co(s)": [2.69], "Si2–Co(s)": [2.18], "Si2–Si(s)": [2.75], "I4–Si(s)": [2.98]}, "own_bonds_Å": {"I1–Si2": 2.69, "Si2–H3": 1.5, "Si2–I4": 2.75}, "bader_charge_e": -0.05, "bader_charges_e": {"I1": -0.3, "Si2": 1.19, "H3": -0.61, "I4": -0.33}, "work_function_eV": {"clean": 5.09, "with_it": 4.8}, "d_band_centre_of_the_bonded_atoms_when_clean_eV": -1.17, "largest_move_of_a_slab_atom_Å": 0.27, "wavenumbers_cm-1": "5i 23 47 65 74 96 164 208 309 583 590 2067", "structure_Å": "I1 0.00 0.00 2.68; Si2 -0.48 2.58 2.07; H3 -0.85 3.07 3.44; I4 2.12 3.43 2.41; Co(s) -0.10 -0.76 0.10; Co(s) -1.32 2.79 0.07; Si(s) 0.39 1.39 -0.25; Si(s) 3.24 2.34 -0.14"}}, "run_times": ["a search for a fragment's poses with the learned potential PET-MAD (94 atoms): 630 s on 16 vCPUs (AMD EPYC).", "a search for a step's saddles with the learned potential PET-MAD (94 atoms): 1,756 s on 16 vCPUs (Intel Xeon).", "rev-vdW-DF2 search for a saddle and its ends in our DFT code, with the learned potential PET-MAD choosing the steps, 2 runs (94 atoms): 538 to 1,106 s each on 16 vCPUs (AMD EPYC).", "rev-vdW-DF2 relaxation of a slab in our DFT code (90 atoms): 25 s on 16 vCPUs (AMD EPYC).", "rev-vdW-DF2 single point on a slab in our DFT code, with a search for lower electronic states, 3 runs (90 to 94 atoms): 59 to 470 s each on 16 vCPUs (AMD EPYC, Intel Xeon).", "r²SCAN+rVV10 single point on a slab in our DFT code, with a search for lower electronic states, 2 runs (90 to 94 atoms): 132 to 176 s each on 16 vCPUs (AMD EPYC).", "optB88-vdW single point on a slab in our DFT code, with a search for lower electronic states, 2 runs (90 to 94 atoms): 64 to 154 s each on 16 vCPUs (AMD EPYC, Intel Xeon).", "RPBE single point on a slab in our DFT code, with a search for lower electronic states, 2 runs (90 to 94 atoms): 38 to 46 s each on 16 vCPUs (AMD EPYC).", "searches for saddles and their ends with a learned potential, and not DFT (94 atoms): 7 s on one shared H100.", "rev-vdW-DF2 force constants of an adsorbate by finite differences in our DFT code (94 atoms): 471 s on 16 vCPUs (AMD EPYC)."]}